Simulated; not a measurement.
{"formula": "K3LiCu2F9", "space_group": "P-3m1", "property": "electric field gradients and quadrupole couplings", "method": {"name": "r²SCAN", "program": "dft", "known_error": "In our tests on 74 crystals, none a known magnet or with a U, 83 quadrupole couplings lay typically 10% from the measured ones, but small ones can be far off, and in four salts with nearly degenerate d orbitals Fe's Mössbauer splittings were mostly 1.6 to 3 times too large."}, "notes": ["The gradients are for atoms at rest. Vzz is the tensor's principal value of largest size. A coupling is the size of eQVzz/h, for the isotope's tabulated quadrupole moment Q (Stone, IAEA, INDC(NDS)-0833, 2021). A site's number counts its element's sites in the structure's order.", "The remaining notes are on the crystal's structure and ground state.", "r²SCAN can choose the wrong magnetic order, or give one to a crystal that really has none."], "caution": "The crystal's structure or ground state is in some doubt; see the notes after the results.", "values": {"sites": {"K1": {"Vzz_1e21_V_per_m2": -1.19, "asymmetry": 0.24, "isotope": "39K", "quadrupole_coupling_size_MHz": 1.74, "highest_NQR_line_MHz": 0.878}, "K2": {"Vzz_1e21_V_per_m2": 0.62, "asymmetry": 0.59, "isotope": "39K", "quadrupole_coupling_size_MHz": 0.901, "highest_NQR_line_MHz": 0.476}, "Li": {"Vzz_1e21_V_per_m2": -0.075, "asymmetry": 0.27, "isotope": "7Li", "quadrupole_coupling_size_MHz": 0.072, "highest_NQR_line_MHz": 0.037}, "Cu": {"Vzz_1e21_V_per_m2": -13.5, "asymmetry": 0.02, "Vzz_axis": "towards a neighbouring F", "isotope": "63Cu", "quadrupole_coupling_size_MHz": 72.1, "highest_NQR_line_MHz": 36.0}, "F1": {"Vzz_1e21_V_per_m2": 16.0, "asymmetry": 0.01}, "F2": {"Vzz_1e21_V_per_m2": 12.6, "asymmetry": 0.01}}}, "structure": {"cell": {"a": 5.599, "c": 6.879}, "sites": [["K", "1a", 0, 0, 0], ["K", "2d", "1/3", "2/3", 0.3467], ["Li", "1b", 0, 0, 0.5], ["Cu", "2d", "1/3", "2/3", 0.8323], ["F", "3e", 0.5, 0, 0], ["F", "6i", 0.17, 0.83, 0.6762]], "relaxed_in": "r²SCAN", "starting_structure": "a calculated one from the Alexandria database"}, "ground_state": {"method": "r²SCAN", "program": "dft", "energy_above_hull_meV_per_atom": 14, "magnetic_order": "antiferromagnetic"}, "notes_on_the_results": {"notes": ["By Löwdin's projections, Cu's d orbitals hold 8.97 electrons, and dxy + dx²−y² − (dxz + dyz)/2 − dz² is −0.35, with z along the axis of Vzz. These counts move charge from anions to cations, so they compare only between sites with like neighbours, and to about 0.03 electron. A positive imbalance makes Vzz more positive, but uneven p orbitals, which aren't counted, often outweigh it.", "The gradients are those of the magnetic state, whose order, uneven filling of the orbitals or slight distortion can give a site a gradient or an asymmetry that the structure's symmetry forbids. Where it makes a site's atoms differ, the largest is given. Vzz runs from +15.4 to +16.0 at F1 and from +8.8 to +12.6 at F2. An NQR line leaves out the hyperfine field of that order, which would split it.", "The remaining notes are on the crystal's structure and ground state.", "In its magnetic order, a distortion strains the crystal by up to 1.5% and shifts atoms by up to 0.06 Å, which is averaged out in the structure that is given.", "Without a U, the gap in r²SCAN of a compound with moments on an open d shell can be several times too narrow."]}, "run_times": {"this_property": ["r²SCAN single point with electric field gradients (30 atoms, 120 k-points, spin-polarised): 73 s on 16 vCPUs (Intel Xeon).", "r²SCAN single point (30 atoms, 120 k-points, spin-polarised): 50 s on 16 vCPUs (Intel Xeon).", "Together these used 33 vCPU-minutes."]}}